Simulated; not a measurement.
{"formula": "CsMgNpF6", "space_group": "Imma", "property": "Mössbauer parameters", "of": {"nucleus": "237Np"}, "method": {"name": "r²SCAN", "program": "dft", "known_error": "In our tests its isomer shifts missed 6 measured ones by 6 mm/s on average, of a range of 92."}, "notes": ["The parameters are for atoms at rest. They are calculated with harder PAW data than usual. Velocities are for the γ ray of 59.54 keV. They are calculated without the U, on the structure and in the magnetic order that r²SCAN+U gave. The coupling is eQVzz, for the ground level's tabulated quadrupole moment Q of +3886 mb (Stone, IAEA, INDC(NDS)-0833, 2021).", "The isomer shift is against NpAl₂, from the density at the nucleus by a straight line that is fitted to the measured shifts of 6 sites. So few sites, of which only one is in a metal, make the known error itself unsure. The one of Np(VI) was missed by 16 mm/s when it was left out of the fit. We haven't compared this nucleus's calculated couplings with measured ones.", "Spin–orbit coupling is left out, which can move the gradients at and beside Np. In our tests it moved some heavy elements' by next to nothing, and Bi's in Bi₂Se₃ by over half.", "The gradients are those of the magnetic state, whose order, uneven filling of the orbitals or slight distortion can give a site a gradient or an asymmetry that the structure's symmetry forbids.", "The line was fitted to shifts from −57 to +35 mm/s, so one outside that range may be further off.", "The remaining notes are on the crystal's structure and ground state.", "The ground state's moments on neptunium are the spins alone, without the orbital moments that spin–orbit coupling brings. The real moments on neptunium, and their order, may be quite different, or they may vanish.", "With spin–orbit coupling a gap in r²SCAN+U is usually too narrow, so it needn't be nearer the real one than the gap without.", "r²SCAN+U can choose the wrong magnetic order, or give one to a crystal that really has none."], "caution": "The crystal's structure or ground state is in some doubt; see the notes after the results.", "values": {"sites": {"Np": {"isomer_shift_mm_per_s": 38, "quadrupole_coupling_mm_per_s": null}}}, "structure": {"cell": {"a": 7.428, "b": 8.056, "c": 10.237}, "sites": [["Cs", "4e", 0, 0.25, 0.5885], ["Mg", "4c", 0.25, 0.25, 0.25], ["Np", "4a", 0, 0, 0], ["F", "4e", 0, 0.25, 0.1801], ["F", "4e", 0, 0.25, 0.8826], ["F", "16j", 0.2333, 0.0716, 0.3834]], "relaxed_in": "r²SCAN+U (U = 1 eV on Np)", "starting_structure": "a calculated one from the Alexandria database"}, "ground_state": {"method": "r²SCAN+U", "program": "dft", "energy_above_hull_meV_per_atom": 69, "magnetic_order": "antiferromagnetic"}, "notes_on_the_results": {"notes": ["At Np the calculation gives a quadrupole coupling eQVzz of −70.61 mm/s, from Vzz = −36.1 along a and η = 0.70, with Vzz in 10²¹ V/m².", "No quadrupole coupling is given as a value, since the f shell may be partly filled, and this calculation can't be relied on for which of its orbitals are filled.", "No hyperfine field is given, since at Np it usually comes mostly from the 5f electrons' orbital moment, which needs spin–orbit coupling.", "The remaining notes are on the crystal's structure and ground state.", "The electrons with a U may settle in several states, and this is the lowest that a search found in this cell."]}, "run_times": {"this_property": ["r²SCAN single point (18 atoms, 3×3×3 k-mesh, spin-polarised): 28 s on 4 vCPUs (Intel Xeon).", "r²SCAN single point (18 atoms, 5×5×5 k-mesh, spin-polarised): 41 s on 16 vCPUs (Intel Xeon).", "r²SCAN single point with electric field gradients (18 atoms, 5×5×5 k-mesh, spin-polarised, 800 eV cutoff): 2.5 min on 16 vCPUs (Intel Xeon).", "Together these used 52 vCPU-minutes."]}}